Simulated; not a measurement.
{"material": "C2/m CuAl(001) on P6₃/mmc CuS(0001)", "family": "joints between two conductors", "design": {"substrate": "CuS", "film": "CuAl", "fit": 1}, "method": "One abrupt interface between two stoichiometric slabs in vacuum, at 0 K, with the film strained to the substrate. Indices are on the axes of each space group's standard setting. Each crystal was relaxed beforehand in r²SCAN+rVV10 in VASP. The learned potential PET-MAD ranked its faces and endings, and with D3 chose the arrangement, and but for magnetic metals and some other magnets set the film's thinning and inner displacements and each slab's far face, which DFT holds as they are. r²SCAN+rVV10 in our DFT code (PAW, 480 eV, dipole correction) relaxed up to 6 Å on each side of the interface, and the same atoms of each slab alone, for up to three pairs of endings. The values are those of the pair whose joined cell has the lowest energy in that DFT, once their unlike far faces are allowed for. The joined cells have the same atoms, and what one far face costs more than another is taken from single points of the same method, on slabs as wide as one repeat of the ending, which have those far faces, as the potential relaxed them, under the same top. A pair whose interface has other shares of the elements can't be compared in that way. It is placed by its work of separation less the cost of its two cuts, which is the potential's with the bare slabs' gain in DFT taken off, against a pair that differs from it in nothing else, and where two do, against the one that puts it further forward.", "check_against_measurements": {"summary": "The works were compared with published values for 30 pairs. The 6 pairs of solid elements, whose values rest on estimated surface energies, were 0.27 J/m² off (root mean square), but the 24 of a metal on a carbide, nitride or boride, mostly measured as liquid drops and then raised by 28% (the median by which the solid metals' calculated surface energies exceed their liquids' measured surface tensions), were 1.3 J/m² too high on average, and their differences hardly beat predicting none (1.15 against 1.26 J/m²). The work functions of 41 faces, nearly all of elements, were 0.31 eV off, and 0.11 eV too low on average. Works between other compounds, and the distance, are unchecked. About a fifth of the library was added after this comparison: most of its magnets, ordered alloys and semimetals, every crystal of over 24 atoms, and those with Pr, Nd or a noble gas.", "properties": {"work of separation": {"bar": "missed, with an error in a change of 1.18 J/m², against a bar of 0.45 and 1.44 for predicting no change", "least_change_taken_as_resolved": "1.45 J/m²"}, "contact potential": {"bar": "missed, with an error in a change of 0.41 eV, against a bar of 0.30 and 0.82 for predicting no change", "least_change_taken_as_resolved": "0.45 eV"}}}, "warnings": ["Nothing tests how far the two crystals would react in time, or whether this interface could be grown. Other faces, endings or oxygen contents can give very different values."], "caution": "Some of these results are doubtful; see the notes after them.", "substrate": {"formula": "CuS", "space_group": "P6_3/mmc", "lattice_lengths_A": [3.755, 3.755, 16.253], "face": "(0001)", "cells_in_the_ending": 1, "outer_planes_before_relaxing": "CuS, Cu at 2.3 Å", "on_the_relaxed_bare_face": "each element's outermost atom lies at a depth of 0.0 Å for S and 0.0 Å for Cu", "bare_work_function_eV": 5.64}, "film": {"formula": "CuAl", "space_group": "C2/m", "lattice_lengths_A": [11.932, 4.062, 6.834], "face": "(001)", "cells_in_the_ending": 1, "outer_planes_before_relaxing": "CuAl₂, Cu₂ at 1.3 Å, Al₂ at 2.7 Å", "on_the_relaxed_bare_face": "each element's outermost atom lies at a depth of 0.0 Å for Al and 0.0 Å for Cu", "note": "The lattice lengths are the unstrained crystal's, and the bare levels the strained film's.", "bare_work_function_eV": 4.0}, "fit": "5 cells of CuAl(001) on 10 of CuS(0001), with [110] along [1-100], in 122.1 Å² and 270 atoms; the film is strained by +3.3% and −2.4% in the plane and −0.4% along its normal", "values": {"work_of_separation_J_per_m2": 1.57, "shortest_distance_across_A": 2.35, "contact_potential_eV": -1.64}, "standard_errors": {"contact_potential_eV": 0.23, "shortest_distance_across_A": 0.07}, "definitions": {"work_of_separation_J_per_m2": "The energy to part the interface into two relaxed slabs, with the film still strained.", "shortest_distance_across_A": "The shortest distance between an atom of the substrate and one of the film.", "contact_potential_eV": "The film's work function less the substrate's, on the bare faces that join.", "standard_errors": "Rough allowances for tied endings, a field in a slab, charge in r²SCAN's bands or a semimetal's gap on the k-mesh. They aren't statistical, and leave out the method's own error."}, "search": ["the learned potential PET-MAD, with D3's dispersion, relaxed 96 placings of 6 pairs of endings, and has a work of separation of 1.88 J/m² for this one", "CuS ends, before relaxing and in one cell of its face, in CuS, Cu at 2.3 Å", "CuAl ends, before relaxing and in one cell of its face, in CuAl₂, Cu₂ at 1.3 Å, Al₂ at 2.7 Å"], "other_endings": ["in the same DFT with CuAl ending in Cu₂, Al₂ at 1.4 Å, Al at 1.7 Å, Cu₂ at 3.0 Å, which ranks 0.00 J/m² behind: contact potential −1.18 eV and work of separation 1.56 J/m², with a bare work function of 4.45 eV for CuAl and Cu–S nearest across (its joined cell's furthest atom, of Cu, moved 1.05 Å)", "in the same DFT with CuS ending in Cu, S at 0.7 Å, S at 2.8 Å and CuAl ending in Cu₂, Al₂ at 1.4 Å, Al at 1.7 Å, Cu₂ at 3.0 Å, which ranks 0.50 J/m² behind: contact potential −0.07 eV and work of separation 1.60 J/m², with a bare work function of 4.53 eV for CuS, a bare work function of 4.45 eV for CuAl and Cu–S nearest across (its joined cell's furthest atom, of S, moved 1.24 Å; less sure, for a rearranged joined cell and a rearranged bare slab)", "another pair of endings ties with the first in this ranking, so its values could have come first"], "bonding": "shortest distance across 2.35 Å (Al–S, the film's atom first); contacts within 1.17 times their covalent radii and 0.7 Å of both atoms' shortest: Al–S 4.9 per nm² at 2.35–2.59 Å, Al–Cu 13.9 per nm² at 2.37–2.75 Å, Cu–Cu 9.0 per nm² at 2.48–2.94 Å, Cu–S 0.8 per nm² at 2.51 Å", "structure": {"cell_A": [[0.0, 6.504, 0.0], [-18.775, 0.0, 0.0], [0.0, 0.0, 44.8]], "symbols": "Cu S S Cu Cu S Cu S S Cu Cu S Cu S S Cu Cu S Cu S S Cu Cu S Cu S S Cu Cu S Cu S S Cu Cu S Cu S S Cu Cu S Cu S S Cu Cu S Cu S S Cu Cu S Cu S S Cu Cu S Cu S S Cu Cu S Cu S S Cu Cu S Cu S S Cu Cu S Cu S S Cu Cu S Cu S S Cu Cu S Cu S S Cu Cu S Cu S S Cu Cu S Cu S S Cu Cu S Cu S S Cu Cu S Cu S S Cu Cu S Cu Cu Al Al Al Cu Cu Al Cu Al Cu Cu Al Al Al Cu Cu Al Cu Al Cu Cu Al Al Al Cu Cu Al Cu Al Cu Cu Al Al Al Cu Cu Al Cu Al Cu Cu Al Al Al Cu Cu Al Cu Al Cu Cu Al Al Al Cu Cu Al Cu Al Cu Cu Al Al Al Cu Cu Al Cu Al Cu Cu Al Al Al Cu Cu Al Cu Al Cu Cu Al Al Al Cu Cu Al Cu Al Cu Cu Al Al Al Cu Cu Al Cu Al Cu Cu Al Al Al Cu Cu Al Cu Al Cu Cu Al Al Al Cu Cu Al Cu Al Cu Cu Al Al Al Cu Cu Al Cu Al Cu Cu Al Al Al Cu Cu Al Cu Al Cu Cu Al Al Al Cu Cu Al Cu Al", "substrate_atoms": 120, "positions_from_the_learned_potential_A": [[-15.04, 2.16, 6.92], [-15.04, 6.49, 7.12], [-15.04, 0.0, 9.31], [-13.17, 1.08, 10.0], [-15.02, 2.17, 12.3], [-13.14, 1.08, 12.3], [-13.14, 1.08, 14.63], [-15.02, 0.0, 15.32], [-15.01, 6.46, 17.43], [-15.03, 2.11, 18.13], [-13.22, 0.88, 21.39], [-15.11, 1.88, 20.43], [-16.92, 5.41, 6.92], [-16.92, 3.24, 7.12], [-16.92, 3.25, 9.31], [-15.04, 4.34, 10.0], [-16.9, 5.42, 12.3], [-15.02, 4.34, 12.3], [-15.02, 4.34, 14.63], [-16.9, 3.25, 15.32], [-16.89, 3.21, 17.43], [-16.9, 5.38, 18.05], [-14.98, 4.11, 20.61], [-16.89, 5.31, 20.32], [-11.29, 2.16, 6.92], [-11.29, 6.49, 7.12], [-11.29, 0.0, 9.31], [-9.41, 1.08, 10.0], [-11.26, 2.17, 12.3], [-9.39, 1.08, 12.3], [-9.39, 1.08, 14.63], [-11.26, 6.5, 15.32], [-11.26, 0.0, 17.44], [-11.27, 2.17, 18.17], [-9.47, 1.18, 20.24], [-11.46, 2.1, 20.46], [-13.17, 5.41, 6.92], [-13.17, 3.24, 7.12], [-13.17, 3.25, 9.31], [-11.29, 4.34, 10.0], [-13.14, 5.42, 12.3], [-11.26, 4.34, 12.3], [-11.26, 4.34, 14.63], [-13.14, 3.25, 15.32], [-13.16, 3.21, 17.44], [-13.13, 5.39, 18.06], [-11.08, 4.28, 20.47], [-13.09, 5.32, 20.38], [-7.54, 2.16, 6.92], [-7.53, 6.49, 7.12], [-7.53, 0.0, 9.31], [-5.66, 1.08, 10.0], [-7.51, 2.17, 12.3], [-5.63, 1.08, 12.3], [-5.63, 1.08, 14.63], [-7.51, 0.0, 15.32], [-7.52, 0.05, 17.43], [-7.51, 2.24, 18.1], [-5.58, 1.44, 20.56], [-7.59, 2.36, 20.45], [-9.41, 5.41, 6.92], [-9.41, 3.24, 7.12], [-9.41, 3.25, 9.31], [-7.53, 4.34, 10.0], [-9.39, 5.42, 12.3], [-7.51, 4.34, 12.3], [-7.51, 4.34, 14.63], [-9.39, 3.25, 15.32], [-9.42, 3.28, 17.44], [-9.37, 5.44, 18.15], [-7.29, 4.52, 19.93], [-9.23, 5.5, 20.48], [-3.78, 2.16, 6.92], [-3.78, 6.49, 7.12], [-3.78, 0.0, 9.31], [-1.9, 1.08, 10.0], [-3.76, 2.17, 12.3], [-1.88, 1.08, 12.3], [-1.88, 1.08, 14.63], [-3.76, 0.0, 15.32], [-3.74, 0.02, 17.43], [-3.75, 2.18, 18.07], [-2.16, 1.09, 20.5], [-3.73, 2.65, 20.34], [-5.66, 5.41, 6.92], [-5.66, 3.24, 7.12], [-5.66, 3.25, 9.31], [-3.78, 4.34, 10.0], [-5.63, 5.42, 12.3], [-3.76, 4.34, 12.3], [-3.76, 4.34, 14.63], [-5.63, 3.25, 15.32], [-5.62, 3.28, 17.43], [-5.65, 5.45, 18.02], [-3.64, 4.85, 21.36], [-5.48, 5.71, 20.31], [-0.03, 2.16, 6.92], [-0.02, 6.49, 7.12], [-0.02, 0.0, 9.31], [-16.92, 1.08, 10.0], [0.0, 2.17, 12.3], [-16.9, 1.08, 12.3], [-16.9, 1.08, 14.63], [0.0, 0.0, 15.32], [-18.76, 6.48, 17.42], [-0.01, 2.15, 17.99], [-17.19, 1.0, 20.97], [-0.15, 2.21, 20.28], [-1.9, 5.41, 6.92], [-1.9, 3.24, 7.12], [-1.9, 3.25, 9.31], [-0.02, 4.34, 10.0], [-1.88, 5.42, 12.3], [0.0, 4.34, 12.3], [0.0, 4.34, 14.63], [-1.88, 3.25, 15.32], [-1.87, 3.26, 17.41], [-1.88, 5.42, 18.04], [-18.65, 4.23, 21.24], [-1.71, 5.42, 20.31], [-15.08, 2.2, 37.88], [-13.71, 6.49, 37.8], [-14.36, 4.4, 36.8], [-13.07, 1.95, 36.65], [-15.65, 0.43, 36.31], [-12.53, 3.62, 35.05], [-14.91, 2.7, 35.01], [-14.17, 5.0, 33.81], [-15.6, 0.54, 33.76], [-13.27, 1.29, 33.75], [-12.54, 3.58, 32.51], [-14.92, 2.62, 32.42], [-15.59, 0.58, 31.22], [-14.34, 4.47, 30.99], [-13.09, 1.86, 30.75], [-13.75, 6.32, 29.56], [-16.13, 5.36, 29.46], [-15.41, 1.15, 28.22], [-13.07, 1.91, 28.19], [-14.5, 3.97, 28.16], [-13.77, 6.27, 26.95], [-16.15, 5.35, 26.87], [-13.05, 1.96, 25.75], [-15.57, 0.65, 25.39], [-14.3, 4.55, 25.29], [-14.98, 2.58, 24.09], [-13.54, 0.37, 23.92], [-12.83, 2.76, 22.99], [-10.48, 3.31, 22.77], [-15.5, 0.49, 22.53], [-0.06, 3.5, 37.88], [-17.47, 1.28, 37.8], [-18.12, 5.7, 36.8], [-16.82, 3.25, 36.65], [-0.63, 1.73, 36.31], [-16.29, 4.92, 35.05], [-18.67, 4.0, 35.01], [-17.93, 6.3, 33.81], [-0.58, 1.84, 33.76], [-17.03, 2.59, 33.75], [-16.3, 4.88, 32.51], [-18.68, 3.93, 32.42], [-0.57, 1.88, 31.22], [-18.09, 5.77, 30.99], [-16.84, 3.16, 30.75], [-17.5, 1.12, 29.56], [-1.11, 0.16, 29.46], [-0.39, 2.45, 28.22], [-16.83, 3.21, 28.19], [-18.25, 5.27, 28.16], [-17.52, 1.06, 26.92], [-1.12, 0.13, 26.84], [-16.83, 3.28, 25.69], [-0.52, 1.96, 25.37], [-18.07, 5.82, 25.24], [-18.69, 3.81, 23.87], [-17.29, 1.63, 23.84], [-16.55, 3.82, 22.61], [-14.32, 4.78, 22.9], [-0.61, 1.61, 22.5], [-3.81, 4.8, 37.88], [-2.45, 2.58, 37.8], [-3.1, 0.49, 36.8], [-1.8, 4.55, 36.65], [-4.38, 3.03, 36.31], [-1.27, 6.22, 35.05], [-3.65, 5.3, 35.01], [-2.91, 1.1, 33.81], [-4.34, 3.14, 33.76], [-2.01, 3.89, 33.75], [-1.28, 6.18, 32.51], [-3.66, 5.23, 32.42], [-4.32, 3.19, 31.22], [-3.07, 0.57, 30.99], [-1.82, 4.46, 30.75], [-2.49, 2.42, 29.56], [-4.87, 1.46, 29.46], [-4.14, 3.75, 28.22], [-1.81, 4.51, 28.19], [-3.23, 0.07, 28.16], [-2.49, 2.36, 26.9], [-4.89, 1.41, 26.83], [-1.78, 4.56, 25.66], [-4.3, 3.26, 25.4], [-3.07, 0.6, 25.24], [-3.71, 5.06, 23.9], [-2.32, 2.88, 23.92], [-1.55, 5.26, 22.7], [-17.91, 5.99, 22.82], [-4.43, 2.74, 22.58], [-7.57, 6.1, 37.88], [-6.2, 3.88, 37.8], [-6.85, 1.8, 36.8], [-5.56, 5.85, 36.65], [-8.14, 4.33, 36.31], [-5.02, 1.02, 35.05], [-7.4, 0.09, 35.01], [-6.66, 2.4, 33.81], [-8.09, 4.44, 33.76], [-5.76, 5.19, 33.75], [-5.03, 0.98, 32.51], [-7.41, 0.02, 32.42], [-8.08, 4.49, 31.22], [-6.83, 1.87, 30.99], [-5.58, 5.76, 30.75], [-6.24, 3.72, 29.56], [-8.62, 2.76, 29.46], [-7.9, 5.05, 28.22], [-5.56, 5.81, 28.19], [-6.99, 1.37, 28.16], [-6.26, 3.65, 26.9], [-8.64, 2.71, 26.84], [-5.55, 5.84, 25.64], [-8.06, 4.54, 25.39], [-6.82, 1.92, 25.18], [-7.46, 6.36, 23.93], [-6.12, 4.15, 23.84], [-5.41, 6.35, 22.57], [-2.98, 0.73, 22.85], [-8.18, 4.23, 22.4], [-11.32, 0.9, 37.88], [-9.96, 5.18, 37.8], [-10.61, 3.1, 36.8], [-9.31, 0.64, 36.65], [-11.89, 5.63, 36.31], [-8.78, 2.32, 35.05], [-11.16, 1.4, 35.01], [-10.42, 3.7, 33.81], [-11.85, 5.75, 33.76], [-9.52, 6.49, 33.75], [-8.79, 2.28, 32.51], [-11.17, 1.32, 32.42], [-11.83, 5.79, 31.22], [-10.58, 3.17, 30.99], [-9.33, 0.56, 30.75], [-10.0, 5.02, 29.56], [-12.38, 4.06, 29.46], [-11.65, 6.35, 28.22], [-9.32, 0.61, 28.19], [-10.74, 2.67, 28.16], [-10.01, 4.94, 26.92], [-12.38, 4.04, 26.87], [-9.28, 0.63, 25.7], [-11.8, 5.87, 25.44], [-10.58, 3.22, 25.21], [-11.19, 1.17, 23.98], [-9.85, 5.48, 23.92], [-9.1, 1.23, 22.76], [-6.77, 2.0, 22.73], [-11.94, 5.42, 22.6]], "relaxed_positions_A": [[-15.04, 2.16, 6.92], [-15.04, 6.49, 7.12], [-15.04, 0.0, 9.31], [-13.17, 1.08, 10.0], [-15.02, 2.17, 12.3], [-13.14, 1.08, 12.3], [-13.14, 1.08, 14.63], [-15.02, 0.0, 15.32], [-15.02, 6.47, 17.42], [-15.03, 2.11, 18.15], [-13.32, 0.8, 21.34], [-15.15, 1.88, 20.42], [-16.92, 5.41, 6.92], [-16.92, 3.24, 7.12], [-16.92, 3.25, 9.31], [-15.04, 4.34, 10.0], [-16.9, 5.42, 12.3], [-15.02, 4.34, 12.3], [-15.02, 4.34, 14.63], [-16.9, 3.25, 15.32], [-16.9, 3.21, 17.43], [-16.9, 5.37, 18.05], [-14.97, 4.1, 20.61], [-16.88, 5.31, 20.3], [-11.29, 2.16, 6.92], [-11.29, 6.49, 7.12], [-11.29, 0.0, 9.31], [-9.41, 1.08, 10.0], [-11.26, 2.17, 12.3], [-9.39, 1.08, 12.3], [-9.39, 1.08, 14.63], [-11.26, 6.5, 15.32], [-11.26, -0.01, 17.44], [-11.29, 2.16, 18.17], [-9.54, 1.12, 20.33], [-11.54, 2.02, 20.43], [-13.17, 5.41, 6.92], [-13.17, 3.24, 7.12], [-13.17, 3.25, 9.31], [-11.29, 4.34, 10.0], [-13.14, 5.42, 12.3], [-11.26, 4.34, 12.3], [-11.26, 4.34, 14.63], [-13.14, 3.25, 15.32], [-13.17, 3.22, 17.43], [-13.13, 5.4, 18.07], [-11.09, 4.18, 20.57], [-13.08, 5.28, 20.34], [-7.54, 2.16, 6.92], [-7.53, 6.49, 7.12], [-7.53, 0.0, 9.31], [-5.66, 1.08, 10.0], [-7.51, 2.17, 12.3], [-5.63, 1.08, 12.3], [-5.63, 1.08, 14.63], [-7.51, 0.0, 15.32], [-7.51, 0.0, 17.42], [-7.51, 2.17, 18.07], [-5.63, 1.41, 20.59], [-7.63, 2.27, 20.37], [-9.41, 5.41, 6.92], [-9.41, 3.24, 7.12], [-9.41, 3.25, 9.31], [-7.53, 4.34, 10.0], [-9.39, 5.42, 12.3], [-7.51, 4.34, 12.3], [-7.51, 4.34, 14.63], [-9.39, 3.25, 15.32], [-9.42, 3.24, 17.43], [-9.37, 5.4, 18.15], [-7.28, 4.46, 20.13], [-9.27, 5.43, 20.44], [-3.78, 2.16, 6.92], [-3.78, 6.49, 7.12], [-3.78, 0.0, 9.31], [-1.9, 1.08, 10.0], [-3.76, 2.17, 12.3], [-1.88, 1.08, 12.3], [-1.88, 1.08, 14.63], [-3.76, 0.0, 15.32], [-3.75, 0.01, 17.43], [-3.76, 2.18, 18.1], [-2.16, 1.05, 20.49], [-3.74, 2.59, 20.36], [-5.66, 5.41, 6.92], [-5.66, 3.24, 7.12], [-5.66, 3.25, 9.31], [-3.78, 4.34, 10.0], [-5.63, 5.42, 12.3], [-3.76, 4.34, 12.3], [-3.76, 4.34, 14.63], [-5.63, 3.25, 15.32], [-5.64, 3.26, 17.42], [-5.64, 5.42, 18.06], [-3.64, 4.8, 21.4], [-5.47, 5.67, 20.34], [-0.03, 2.16, 6.92], [-0.02, 6.49, 7.12], [-0.02, 0.0, 9.31], [-16.92, 1.08, 10.0], [0.0, 2.17, 12.3], [-16.9, 1.08, 12.3], [-16.9, 1.08, 14.63], [0.0, 0.0, 15.32], [-18.77, 6.48, 17.42], [-0.02, 2.14, 18.03], [-17.18, 0.99, 21.03], [-0.14, 2.21, 20.31], [-1.9, 5.41, 6.92], [-1.9, 3.24, 7.12], [-1.9, 3.25, 9.31], [-0.02, 4.34, 10.0], [-1.88, 5.42, 12.3], [0.0, 4.34, 12.3], [0.0, 4.34, 14.63], [-1.88, 3.25, 15.32], [-1.88, 3.25, 17.41], [-1.88, 5.41, 18.05], [-18.64, 4.26, 21.25], [-1.72, 5.38, 20.32], [-15.06, 2.25, 37.97], [-13.69, 6.54, 37.89], [-14.34, 4.45, 36.89], [-13.05, 2.0, 36.74], [-15.63, 0.48, 36.4], [-12.51, 3.67, 35.14], [-14.89, 2.75, 35.1], [-14.15, 5.05, 33.9], [-15.58, 0.59, 33.85], [-13.25, 1.34, 33.84], [-12.52, 3.63, 32.6], [-14.9, 2.67, 32.51], [-15.57, 0.63, 31.31], [-14.32, 4.52, 31.08], [-13.07, 1.91, 30.84], [-13.73, 6.37, 29.65], [-16.11, 5.41, 29.55], [-15.39, 1.2, 28.31], [-13.05, 1.96, 28.28], [-14.48, 4.02, 28.25], [-13.76, 6.3, 27.05], [-16.14, 5.37, 26.93], [-13.04, 2.0, 25.77], [-15.54, 0.7, 25.45], [-14.28, 4.6, 25.32], [-14.94, 2.59, 24.11], [-13.53, 0.38, 23.92], [-12.81, 2.69, 22.85], [-10.46, 3.38, 22.9], [-15.54, 0.36, 22.61], [-0.04, 3.55, 37.97], [-17.45, 1.33, 37.89], [-18.1, 5.75, 36.89], [-16.8, 3.3, 36.74], [-0.61, 1.78, 36.4], [-16.27, 4.97, 35.14], [-18.65, 4.05, 35.1], [-17.91, 6.35, 33.9], [-0.56, 1.89, 33.85], [-17.01, 2.64, 33.84], [-16.28, 4.93, 32.6], [-18.66, 3.98, 32.51], [-0.55, 1.93, 31.31], [-18.07, 5.82, 31.08], [-16.82, 3.21, 30.84], [-17.48, 1.17, 29.65], [-1.09, 0.21, 29.55], [-0.37, 2.5, 28.31], [-16.81, 3.26, 28.28], [-18.23, 5.32, 28.25], [-17.5, 1.11, 27.01], [-1.12, 0.15, 26.9], [-16.79, 3.3, 25.72], [-0.5, 1.99, 25.42], [-18.04, 5.85, 25.3], [-18.69, 3.83, 23.92], [-17.28, 1.65, 23.87], [-16.54, 3.87, 22.62], [-14.27, 4.73, 22.91], [-0.62, 1.61, 22.54], [-3.79, 4.85, 37.97], [-2.43, 2.63, 37.89], [-3.08, 0.54, 36.89], [-1.78, 4.6, 36.74], [-4.36, 3.08, 36.4], [-1.25, 6.27, 35.14], [-3.63, 5.35, 35.1], [-2.89, 1.15, 33.9], [-4.32, 3.19, 33.85], [-1.99, 3.94, 33.84], [-1.26, 6.23, 32.6], [-3.64, 5.28, 32.51], [-4.3, 3.24, 31.31], [-3.05, 0.62, 31.08], [-1.8, 4.51, 30.84], [-2.46, 2.47, 29.65], [-4.85, 1.51, 29.55], [-4.12, 3.8, 28.31], [-1.79, 4.56, 28.28], [-3.21, 0.12, 28.25], [-2.47, 2.41, 26.98], [-4.88, 1.44, 26.89], [-1.76, 4.6, 25.69], [-4.29, 3.31, 25.46], [-3.06, 0.65, 25.28], [-3.71, 5.1, 23.95], [-2.32, 2.9, 23.95], [-1.55, 5.3, 22.73], [-17.95, 6.02, 22.88], [-4.46, 2.73, 22.64], [-7.55, 6.15, 37.97], [-6.18, 3.93, 37.89], [-6.83, 1.85, 36.89], [-5.54, 5.9, 36.74], [-8.12, 4.38, 36.4], [-5.0, 1.07, 35.14], [-7.38, 0.14, 35.1], [-6.64, 2.45, 33.9], [-8.07, 4.49, 33.85], [-5.74, 5.24, 33.84], [-5.01, 1.03, 32.6], [-7.39, 0.07, 32.51], [-8.06, 4.54, 31.31], [-6.81, 1.92, 31.08], [-5.56, 5.81, 30.84], [-6.22, 3.77, 29.65], [-8.6, 2.81, 29.55], [-7.88, 5.1, 28.31], [-5.54, 5.86, 28.28], [-6.97, 1.42, 28.25], [-6.24, 3.69, 27.0], [-8.62, 2.75, 26.92], [-5.55, 5.89, 25.68], [-8.04, 4.6, 25.47], [-6.8, 1.98, 25.21], [-7.46, 6.42, 24.0], [-6.11, 4.18, 23.9], [-5.43, 6.38, 22.62], [-2.99, 0.76, 22.86], [-8.21, 4.34, 22.52], [-11.3, 0.95, 37.97], [-9.94, 5.23, 37.89], [-10.59, 3.15, 36.89], [-9.29, 0.69, 36.74], [-11.87, 5.68, 36.4], [-8.76, 2.37, 35.14], [-11.14, 1.45, 35.1], [-10.4, 3.75, 33.9], [-11.83, 5.8, 33.85], [-9.5, 6.54, 33.84], [-8.77, 2.33, 32.6], [-11.15, 1.37, 32.51], [-11.81, 5.84, 31.31], [-10.56, 3.22, 31.08], [-9.31, 0.61, 30.84], [-9.97, 5.07, 29.65], [-12.36, 4.11, 29.55], [-11.63, 6.4, 28.31], [-9.3, 0.66, 28.28], [-10.72, 2.72, 28.25], [-9.99, 5.0, 27.02], [-12.38, 4.07, 26.94], [-9.27, 0.69, 25.76], [-11.8, 5.92, 25.51], [-10.55, 3.28, 25.31], [-11.19, 1.24, 24.1], [-9.85, 5.53, 24.01], [-9.15, 1.26, 22.81], [-6.85, 2.08, 22.74], [-11.91, 5.45, 22.65]], "largest_force_eV_per_A": 0.022}, "notes_on_the_results": {"warnings": ["The pairs of endings don't all have the same shares of the elements at their interfaces. Between those that differ, the true order depends on the elements' chemical potentials, which the ranking leaves out.", "The comparison with measurements ranked the pairs of endings by their works of separation less the learned potential's costs of cutting their faces, and wasn't repeated with this ranking."]}, "run_times": ["structure search with the learned potential PET-MAD and D3 (270 atoms): 1,116 s on 16 vCPUs (AMD EPYC).", "r²SCAN+rVV10 relaxation of a slab in our DFT code, 3 runs (270 atoms): 709 to 858 s each on 60 vCPUs (AMD EPYC).", "r²SCAN+rVV10 single point of a slab in our DFT code, 3 runs (270 atoms): 482 to 683 s each on 60 vCPUs (AMD EPYC).", "r²SCAN+rVV10 relaxation of a slab in our DFT code, 4 runs (120 to 150 atoms): 357 to 526 s each on 16 vCPUs (AMD EPYC, Intel Xeon).", "r²SCAN+rVV10 single point of a slab in our DFT code, 4 runs (120 to 150 atoms): 175 to 300 s each on 16 vCPUs (AMD EPYC, Intel Xeon).", "r²SCAN+rVV10 single points of two or three slabs that differ in their far faces, for the ranking, in our DFT code (12 to 24 atoms): 168 s on 16 vCPUs (Intel Xeon)."]}